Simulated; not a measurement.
{"title": "Diffusion of Ti through ZrB₂, by Zr vacancies", "series": ["Guests in ZrB₂, on the Zr site", "Ti in conducting borides, oxides and phosphides, on a metal's site"], "method": "Plane-wave PAW DFT in our DFT code, in a neutral periodic cell of the ideal crystal, of fixed size, at 0 K, with no zero-point energy or spin–orbit coupling. The learned potential PET-OMat-S 1.0 proposed starting structures, and gives none of the values. r²SCAN relaxed them with quicker settings: a 2×2×2 k-mesh, a smearing of 0.2 eV, coarser grids, larger cores for a host's late metals, and plane waves that fade out around 390 eV. r²SCAN's energies are single points at those structures, on a 5×5×5 mesh (interpolated from a coarser one) with that cutoff at 390 eV and a search for lower electronic and magnetic states, and are extrapolated from a smearing of 0.1 eV to none. PBEsol, RPBE and optB86b-vdW gave single points on the coarse mesh, with spin only where r²SCAN has moments and with those structures stretched to each one's own lattice, and take r²SCAN's correction for the mesh. HSE06 did likewise at r²SCAN's lattice, for r²SCAN's lowest form and highest saddle alone, though a hybrid on so coarse a mesh is unreliable in a conductor.", "search": "The potential found 14 forms and tried 51 paths between them. r²SCAN then made 11 relaxations, screened the saddles that could matter by single points, and made 3 climbing-image elastic bands, from bent starts. No saddle's vibrations were calculated. The search allows one vacancy, within 5.8 Å of the guest, and at most one host atom on a wrong site, so it leaves out clusters of vacancies. This is diffusion through the perfect lattice, while in a real film grain boundaries are often much faster.", "definitions": "The migration barrier is the highest saddle of the lowest path found on which the guest can travel without end, over the defect's lowest form. The pair has to travel as a whole, so the vacancy must also get round the guest, or leave it and come back. A binding energy is positive where the two attract. The activation energies are the highest saddle over the lone guest on its site, with and without the cost of making the vacancy, and hold at low temperature while few guests are paired. But where a vacancy costs less than the binding energy, most guests on these sites are paired in equilibrium, so the one with equilibrium vacancies counts from the pair, and equals the migration barrier. Clusters aren't allowed for. A guest that prefers another sort of site has to pay that difference too. A removed host atom goes to a reservoir at either of two limits. Each is where the host meets that pure element (hexagonal close-packed Zr; α-rhombohedral B) or, if that comes first, where the other element's vacancies cost nothing. Each method has its own limits, which are named as in r²SCAN. These are outer bounds, which ignore antisites, the host's other compounds and any that the guest would form. A relaxation volume is by how much the defect would swell the crystal at a fixed shape (which the bulk modulus also assumes), and directions are on the conventional cell's three axes.", "known_errors": "Against measurements, the main method's activation energies with equilibrium vacancies, taken at a pure element's chemical potential or midway between the two and not at these records' narrower limits, were 51% off on average (2.25 eV, and at worst 101% too high, for Mo in MoSi₂) for 10 cases in TiC, ZrC, NbC, NiAl, MoSi₂, TiSi₂, CoSi₂ and TiN, and 9 were too high. That misses our mark for the values. The other functionals erred alike. The cell's size and the search's limits explain a part. The rest, which wasn't tested, is probably that real samples are off stoichiometry, and diffuse by clusters of defects or along boundaries. So diffusion in a real film may be many decades faster. The barrier wasn't checked apart from the other terms. In tests, a final mesh 1.6 times as dense moved 9 barriers by 0.01 eV on average (0.4% of their size, and 0.03 eV at most), and 21 vacancies' formation energies by 0.03 eV on average (1.4% of their size, and 0.13 eV at most). Cells of twice the size moved 14 barriers by 0.09 eV on average (3.0% of their size, and 0.39 eV at most), and 12 vacancies' formation energies by 0.07 eV on average (2.3% of their size, and 0.29 eV at most). VASP in our DFT code's place moved 7 barriers by 0.01 eV on average (0.3% of their size, and 0.02 eV at most), and 4 vacancies' formation energies by 0.01 eV on average (0.3% of their size, and 0.02 eV at most). The search can miss a lower path or form. Of 53 routes that a test searched again, twice as hard and with other potentials, 4 ended with a saddle or a resting form over 0.1 eV lower, and 2 with one that much higher, by up to 23% of the barrier. Binding energies are less sure in proportion. The denser mesh moved 7 of them by 0.03 eV on average (9% of their size, and 0.06 eV at most), and the larger cells moved 10 by 0.04 eV (10%, and 0.14 eV at most).", "host": {"name": "ZrB₂", "structure": "AlB₂ type", "space_group": "P6/mmm (191)", "r²SCAN lattice constants, Å": [3.168, 3.168, 3.551], "r²SCAN bulk modulus, GPa": 243, "supercell": "192 sites, at least 12.67 Å from their images", "formation energy, eV per atom": {"r²SCAN": -1.07, "PBEsol": -1.08, "RPBE": -1.0, "optB86b-vdW": -1.05}, "r²SCAN mean Bader charges, e": {"Zr": 1.65, "B": -0.83}, "r²SCAN chemical potentials, in eV from the pure elements'": {"Zr-rich": {"Zr": 0.0, "B": -1.6}, "B-rich": {"Zr": -3.2, "B": 0.0}}}, "values": {"migration barrier, eV": {"r²SCAN": 5.81, "PBEsol": 5.98, "RPBE": 5.66, "optB86b-vdW": 5.79, "HSE06": 6.01}, "vacancy's formation energy, eV": {"against pure Zr": {"r²SCAN": 5.22, "PBEsol": 5.71, "RPBE": 5.01, "optB86b-vdW": 5.39}, "Zr-rich": {"r²SCAN": 5.22, "PBEsol": 5.71, "RPBE": 5.01, "optB86b-vdW": 5.39}, "B-rich": {"r²SCAN": 2.02, "PBEsol": 2.47, "RPBE": 2.02, "optB86b-vdW": 2.24}}, "activation energy with equilibrium vacancies, eV": {"Zr-rich": {"r²SCAN": 10.98, "PBEsol": 11.63, "RPBE": 10.62, "optB86b-vdW": 11.12}, "B-rich": {"r²SCAN": 7.78, "PBEsol": 8.39, "RPBE": 7.63, "optB86b-vdW": 7.96}}, "binding energy of the lowest pair, eV": {"r²SCAN": 0.06, "PBEsol": 0.06, "RPBE": 0.05, "optB86b-vdW": 0.06}, "activation energy at a fixed concentration of vacancies, eV": {"r²SCAN": 5.75, "PBEsol": 5.92, "RPBE": 5.61, "optB86b-vdW": 5.73}, "r²SCAN binding energy of a pair 5.49 Å apart, partly with the quicker settings, eV": -0.03, "the path's highest hop that moves the guest": {"in which": "the guest moves 3.09 Å", "its top over the lowest pair, eV": {"r²SCAN": 5.31, "PBEsol": 5.47, "RPBE": 5.13, "optB86b-vdW": 5.29}}, "directions": "That barrier is for travel within the (0 0 1) plane or any equivalent. A vacancy that goes further than 5.8 Å from the guest wasn't tried, and might open more directions at that barrier.", "migration barrier in all three dimensions (an upper bound), eV": {"r²SCAN": 8.24, "PBEsol": 8.42, "RPBE": 7.88, "optB86b-vdW": 8.21}, "agreement": "r²SCAN, PBEsol, RPBE and optB86b-vdW put the migration barrier from 5.66 to 5.98 eV, a spread of 6% of r²SCAN's value."}, "rates": {"about": "Each is log₁₀ of a rate in s⁻¹, as ν exp(−E/kT) with that functional's energy. ν is 5.7 THz, the frequency in a sine-shaped well of the limiting hop's r²SCAN height, length and mass. That leaves out the entropy and the number of equivalent hops, which can add two or more decades, and an error of 0.1 eV is 0.75 decades at 400 °C.", "one pair's passages over the highest saddle": {"100 °C": {"r²SCAN": -65.7, "PBEsol": -68.0, "RPBE": -63.7, "optB86b-vdW": -65.4}, "400 °C": {"r²SCAN": -30.8, "PBEsol": -32.0, "RPBE": -29.6, "optB86b-vdW": -30.6}, "800 °C": {"r²SCAN": -14.5, "PBEsol": -15.3, "RPBE": -13.8, "optB86b-vdW": -14.4}}}, "the lowest form, in r²SCAN": {"form": "The guest is on a site of Zr, 0.02 Å from its centre. Empty site: Zr (3.6 Å from the guest).", "guest's nearest atoms' distances, Å": {"B": [2.5, 2.5, 2.5, 2.5, 2.5, 2.5, 2.52, 2.52, 2.52, 2.52, 2.52, 2.52], "Zr": [3.15, 3.15, 3.15, 3.15, 3.15, 3.15]}, "guest's Bader charge, e": 1.53, "guest's Bader volume, Å³": 9.3, "guest's moment, μB": 0.0, "relaxation volume, Å³": -8.3, "atoms around the guest (x y z from it, Å)": "B 0.00 1.81 1.72; B 1.57 0.90 1.72; B -1.57 -0.90 1.72; B 0.00 -1.81 1.72; B -1.57 0.90 1.72; B 1.57 -0.90 1.72; B -1.54 0.89 -1.78; B 1.54 -0.89 -1.78; B 1.54 0.89 -1.79; B 0.00 -1.78 -1.79; B 0.00 1.78 -1.79; B -1.54 -0.89 -1.79; Zr -3.15 0.00 -0.03; Zr 3.15 0.00 -0.03; Zr 1.58 -2.73 -0.03; Zr -1.58 2.73 -0.03; Zr 1.58 2.73 -0.03; Zr -1.58 -2.73 -0.03"}, "the highest saddle, in r²SCAN": {"on a hop in which": "an atom of Zr moves 3.07 Å", "that atom's nearest atoms' distances, Å": {"B": [2.2, 2.2, 2.33, 2.33, 2.77, 2.77, 2.78, 2.78], "Ti": [2.66]}, "guest's nearest atoms' distances, Å": {"B": [2.41, 2.41, 2.45, 2.45, 2.45, 2.45, 2.58, 2.58, 2.59, 2.59, 2.89, 2.89], "Zr": [2.66, 3.0, 3.0, 3.11, 3.11]}, "guest's Bader charge, e": 1.35, "guest's Bader volume, Å³": 9.6, "guest's moment, μB": 0.0, "relaxation volume, Å³": -2.2, "atoms around the guest (x y z from it, Å)": "B 0.00 1.63 -1.77; B 0.00 1.63 1.77; B -1.55 0.70 -1.76; B -1.55 0.70 1.76; B 1.55 0.70 -1.76; B 1.55 0.70 1.76; B -1.52 -1.14 -1.75; B -1.52 -1.14 1.75; B 1.53 -1.14 -1.75; B 1.53 -1.14 1.75; Zr 0.00 -2.66 0.00; B 0.00 -1.99 -2.09; B 0.00 -1.99 2.09; Zr -1.58 2.55 0.00; Zr 1.58 2.55 0.00; Zr -3.10 -0.25 0.00; Zr 3.10 -0.25 0.00"}, "path": {"about": "Energies here are r²SCAN's with the quicker settings, over form A, which is the lowest with the final ones. These hops can be repeated without end, and each round advances the guest by 1.58 Å along [1 0 0] on average.", "forms": {"A": {"energy, eV": 0.0, "form": "The guest is on a site of Zr, 0.02 Å from its centre. Empty site: Zr (3.6 Å from the guest)."}, "B": {"energy, eV": 0.09, "form": "The guest is on a site of Zr, 0.04 Å from its centre. Empty site: Zr (3.1 Å from the guest)."}}, "hops": [{"from": "B", "to": "B", "in which": "an atom of Zr moves 3.07 Å", "top, eV": 5.8}, {"from": "B", "to": "B", "in which": "the guest moves 3.09 Å", "top, eV": 5.29}]}, "run_times": ["r²SCAN relaxation of the perfect supercell, in our DFT code (192 atoms): 78 s on 16 vCPUs (AMD EPYC).", "r²SCAN single points at the full cutoff, on the fine mesh with a search for lower electronic states, and on the coarse mesh, in our DFT code, 8 runs (191 to 192 atoms): 706 to 2,647 s each on 16 vCPUs (AMD EPYC, Intel Xeon).", "single points in PBEsol, RPBE, optB86b-vdW, in our DFT code, 4 runs (191 to 192 atoms): 213 to 953 s each on 8 vCPUs (AMD EPYC, Intel Xeon).", "relaxations of a reference crystal or molecule in each functional, in our DFT code, 8 runs (2 to 36 atoms): 6 to 49 s each on 8 vCPUs (AMD EPYC).", "a search for forms and paths with the learned potential PET-OMat-S 1.0, which only proposes structures (191 atoms): 1,056 s on 8 vCPUs (Intel Xeon).", "a stretch of the search for the lowest path, which is many r²SCAN relaxations and elastic bands, in our DFT code, 2 runs (191 atoms): 1,508 to 4,315 s each on 16 vCPUs (Intel Xeon).", "single points in HSE06, in our DFT code (191 atoms): 51 s on one H100.", "a search for single sites' forms with the learned potential PET-OMat-S 1.0, which only proposes structures, 2 runs (191 to 192 atoms): 98 to 496 s each on 4 vCPUs (Intel Xeon).", "r²SCAN relaxations of one site, in our DFT code, 2 runs (191 to 192 atoms): 77 to 338 s each on 8 vCPUs (AMD EPYC, Intel Xeon)."]}